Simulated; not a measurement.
{"formula": "Sc6Cu5In", "space_group": "Cmmm", "property": "orbital make-up of the electronic states", "method": {"name": "r²SCAN, with Löwdin's projections of the states", "program": "our DFT code", "known_error": "In our tests on 61 crystals, our DFT code and VASP agreed within 0.05 eV on a centre and 1 point on a share nine times in ten, but another choice of orbitals often changes a share by 10 to 60% of itself, and typically moves a centre by 0.1 eV, or by 0.3 for an early metal's d and 0.7 for a metal's p."}, "notes": ["Our DFT code projects the states on free atoms' orbitals, made orthogonal by Löwdin's method, and our own script averages over energy, so counts and shares are approximate.", "A shell's centre is the mean energy of the middle 80% of its filled states, over all its element's atoms, and its marks are the means around their 10% and 90% points. Its count includes its share of the bonds, so a formally empty shell has one too.", "Energies are from the Fermi level, and states are counted down to −12 eV, or −17 for Sc 3d, In 5s and In 5p. A shell may have gaps between its marks, so its centre is a mean and needn't be a level. Weight in a distant band can pull a mark far out, and the centre too.", "Densities of states are of both spins, and are converged to about 5%, except beside narrow peaks and in dips. Those at the Fermi level are averaged over about 0.1 eV, so beside a steep edge they take in its tail.", "The rest of the states lies in shells that aren't named, such as most elements' outer s, or in no orbital, as between the atoms. Most metals' empty p shells aren't projected on, so their neighbours' counts and shares take in part of that weight.", "The d shell of Sc is wide enough to take in part of the neighbours' states, so its weight in the filled states and at the Fermi level can be too high.", "These states are calculated without spin–orbit coupling, which would split In 5p."], "values": {"filled_shells": {"Sc 3d": {"electrons_per_atom": 1.9, "centre_eV": -1.87, "lower_mark_eV": -4.1, "upper_mark_eV": -0.3}, "Cu 3d": {"electrons_per_atom": 9.7, "centre_eV": -3.28, "lower_mark_eV": -3.7, "upper_mark_eV": -2.7}, "In 5s": {"electrons_per_atom": 1.3, "centre_eV": -6.15, "lower_mark_eV": -7.6, "upper_mark_eV": -2.7}, "In 5p": {"electrons_per_atom": 3.0, "centre_eV": -2.31, "lower_mark_eV": -4.9, "upper_mark_eV": -0.5}}, "states_at_the_fermi_level_per_eV_per_atom": 0.6, "mean_states_per_eV_per_atom_in_ranges_from_the_fermi_level": {"−1.5 to 0 eV": 0.62, "−0.3 to 0 eV": 0.56, "0 to 0.3 eV": 0.69, "0 to 1.5 eV": 0.9}, "shares_at_the_fermi_level_percent": {"Sc 3d": 63, "Cu 3d": 7, "In 5p": 6, "the rest": 23}, "states_at_the_fermi_level_per_eV_per_atom_of_its_element": {"Sc 3d": 0.76, "Cu 3d": 0.1, "In 5s": 0.022, "In 5p": 0.4}}, "structure": {"cell": {"a": 4.625, "b": 13.939, "c": 6.672}, "sites": [["Sc", "4k", 0, 0, 0.2316], ["Sc", "8n", 0, 0.3269, 0.2424], ["Cu", "2b", 0.5, 0, 0], ["Cu", "4i", 0, 0.1653, 0], ["Cu", "4j", 0, 0.1593, 0.5], ["In", "2c", 0.5, 0, 0.5]], "relaxed_in": "r²SCAN", "starting_structure": "a calculated one from the Alexandria database"}, "ground_state": {"method": "r²SCAN", "program": "our DFT code", "energy_above_hull_meV_per_atom": 31, "magnetic_order": "none"}, "repeats": [{"of": "the analysis of the shells", "report": ["Our own script projected VASP's r²SCAN states of our DFT code's structure on free atoms' orbitals, made orthogonal by Löwdin's method, so counts and shares are approximate.", "Filled states per atom, of the shells that this analysis covers, with their centre, and in brackets their mean energies around the 10% and the 90% mark: Sc 3d, 1.9 electrons at −1.88 eV (−4.14 to −0.28); Cu 3d, 9.7 electrons at −3.30 eV (−3.76 to −2.74); In 5s, 1.2 electrons at −6.12 eV (−7.55 to −2.62); In 5p, 3.0 electrons at −2.30 eV (−4.85 to −0.50).", "Energies are from the Fermi level, and states are counted down to −12 eV, or −17 for Sc 3d, In 5s and In 5p. A shell may have gaps between its marks, and a little weight in a distant band can pull either one far out. The d shell of Sc is wide enough to take in part of its neighbours' states, so its count can be too high."]}, {"of": "the analysis of the Fermi level", "report": ["Our own script projected VASP's r²SCAN states of our DFT code's structure on free atoms' orbitals, made orthogonal by Löwdin's method, so counts and shares are approximate.", "States at the Fermi level, per eV and per atom of each element: Sc 3d 0.720, Cu 3d 0.096, In 5s 0.022 and In 5p 0.386. So the states there are 64% Sc 3d, 7% Cu 3d, 6% In 5p and 23% in other orbitals. The d shell of Sc is wide enough to take in part of its neighbours' states, so its share can be too high.", "All the states, of both spins, per eV and atom: 0.565 at the Fermi level. Below it they average 0.556 over 0.3 eV and 0.618 over 1.5 eV, and above it 0.697 and 0.905.", "Within 1.5 eV of the Fermi level, and averaged over about 0.1 eV, that density is highest (1.81) at +0.55 eV, and stays above half of that from +0.33 to +0.72 eV. It is lowest (0.20) at +0.90 eV."]}], "notes_on_the_results": {"notes": ["Within 1.5 eV of the Fermi level the density of states, per eV and atom and averaged over about 0.1 eV, is highest (1.80) at +0.55 eV. It stays above half of that from +0.33 to +0.72 eV. Within 1.5 eV of the Fermi level it is lowest (0.20) at +0.90 eV."]}, "run_times": {"this_property": ["Our DFT code, r²SCAN single point with density of states (12 atoms, 384 k-points, 2,250-point k-mesh for the density of states): 65 s on 16 vCPUs (AMD EPYC)."]}}